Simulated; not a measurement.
{"formula": "LiDyS2", "space_group": "R-3m", "property": "phonon spectrum", "method": {"name": "harmonic phonons by finite displacements in r²SCAN", "program": "Our DFT code for the forces and phonopy 4.13 for the interpolation, with our own scripts for the force constants and sums", "known_error": "In our tests of r²SCAN on insulators without moments, the highest optical frequency at Γ, without any longitudinal shift, was typically 1.3% from the measured one (91 crystals) and the entropy at 298 K 1.2% (62), with nine in ten within about 6 and 4%, but one soft polar mode was 30% too low."}, "notes": ["The force constants are from frozen waves at 8 distinct wavevectors, on a superlattice that is at least 15 Å across.", "The LO–TO splitting is from Born charges and ε∞ found by perturbation theory in our DFT code with r²SCAN.", "The optical frequencies at Γ are without the shift of the longitudinal modes.", "The sums over the modes are given whether or not the crystal survives to each temperature, and leave out anharmonicity and thermal expansion.", "The sums also lack the part of the 4f electrons that are held in the core.", "An instability between the calculated wavevectors could be missed, as could a weak one to a uniform strain.", "The Debye temperature is that of a Debye spectrum with the same mean frequency, and can lie far from the usual one, which rests on the sound waves.", "The dispersion's lines are in the reciprocal axes of the conventional cell, and run from Γ up to the wave that doubles the primitive cell. A point with * is interpolated, which is least sure for the lowest branches, and can make a real mode imaginary. At ζ = 0 the longitudinal modes have their shift for that direction.", "Wavevectors q are in the reciprocal axes of the conventional cell.", "Our tests of these vibrations against measurement had no crystal with a partly filled 4f shell in the core.", "The remaining notes are on the crystal's structure and ground state.", "Dy is calculated as trivalent, with its 4f electrons held in the core, so their moment and levels are left out. Its PAW file is pslibrary's, regenerated with an added f projector that was set by agreement with VASP.", "The gap in r²SCAN is usually too narrow, but the 4f levels that are left out, above all Pr's and Tb's, can really lie inside a wide gap, and make the real one narrower still."], "caution": "The crystal's structure or ground state is in some doubt; see the notes after the results.", "values": {"has_imaginary_modes": false, "highest_frequency_cm-1": 360, "optical_frequencies_at_gamma_cm-1": [138, 138, 182, 182, 192, 221, 221, 288, 289], "highest_longitudinal_frequency_at_gamma_cm-1": 360, "frequencies_at_zone_boundary_cm-1": {"q = (0, 0, 3/2)": [37, 37, 74, 137, 137, 183, 183, 221, 221, 250, 306, 360], "q = (0, 1/2, 1)": [63, 86, 124, 150, 191, 201, 210, 216, 216, 252, 285, 294], "q = (1/2, 0, 1/2)": [77, 85, 144, 150, 185, 203, 215, 224, 235, 252, 259, 291]}, "dispersion_cm-1": {"(ζ, 0, 0)": {"ζ = 0": [0, 0, 0, 138, 139, 182, 192, 221, 221, 288, 289, 340], "ζ = 3/8*": [70, 80, 128, 149, 185, 200, 213, 224, 228, 248, 264, 310], "ζ = 3/4": [61, 68, 103, 143, 166, 197, 197, 220, 225, 246, 289, 302], "ζ = 9/8*": [42, 59, 68, 136, 151, 186, 195, 219, 220, 252, 302, 338], "ζ = 3/2": [63, 86, 124, 150, 191, 201, 210, 216, 216, 252, 285, 294]}, "(ζ, ζ, 0)": {"ζ = 0": [0, 0, 0, 138, 139, 182, 192, 221, 221, 288, 289, 340], "ζ = 1/6*": [57, 77, 109, 150, 172, 203, 206, 225, 227, 251, 270, 319], "ζ = 1/4": [71, 102, 125, 162, 190, 197, 216, 231, 239, 247, 257, 295], "ζ = 1/3*": [69, 119, 119, 184, 187, 195, 218, 234, 239, 255, 255, 282], "ζ = 1/2": [63, 86, 124, 150, 191, 201, 210, 216, 216, 252, 285, 294]}, "(0, 0, ζ)": {"ζ = 0": [0, 0, 0, 138, 138, 182, 182, 221, 221, 280, 288, 360], "ζ = 3/8*": [13, 13, 28, 138, 138, 182, 182, 221, 221, 271, 295, 360], "ζ = 3/4*": [25, 25, 52, 137, 137, 182, 182, 222, 222, 260, 302, 360], "ζ = 9/8*": [34, 34, 68, 137, 137, 182, 182, 221, 221, 252, 305, 360], "ζ = 3/2": [37, 37, 74, 137, 137, 183, 183, 221, 221, 250, 306, 360]}}, "density_of_states": {"bin_width_cm-1": 20, "percent_of_modes": [0, 1, 3, 9, 5, 4, 5, 7, 4, 11, 14, 13, 9, 6, 6, 3, 1, 0]}, "mean_frequency_cm-1": 189, "mean_frequency_by_element_cm-1": {"Li": 191, "Dy": 109, "S": 229}, "debye_temperature_of_the_mean_frequency_K": 363, "widest_gap_cm-1": 0, "zero_point_energy_meV_per_atom": 35.2, "vibrational_free_energy_meV_per_atom": {"50 K": 35, "100 K": 32, "200 K": 15, "298 K": -12, "600 K": -137, "1000 K": -362}, "vibrational_entropy_J_per_K_mol_atoms": {"50 K": 2.8, "100 K": 9.4, "200 K": 21.9, "298 K": 30.8, "600 K": 47.5, "1000 K": 60.1}, "isochoric_heat_capacity_J_per_K_mol_atoms": {"50 K": 5.6, "100 K": 14.0, "200 K": 21.1, "298 K": 23.1, "600 K": 24.5, "1000 K": 24.8}, "isochoric_specific_heat_at_298_K_J_per_g_K": 0.395, "mean_on_site_force_constant_N_per_m": {"Li": 16, "Dy": 150, "S": 104}, "rms_displacement_along_one_axis_at_298_K_Å": {"Li": 0.194, "Dy": 0.088, "S": 0.09}, "rms_displacement_along_one_axis_at_0_K_Å": {"Li": 0.117, "Dy": 0.035, "S": 0.051}, "rms_displacement_by_axis_at_298_K_Å": {"Li": {"c": 0.17, "perpendicular to c": 0.206}, "Dy": {"c": 0.103, "perpendicular to c": 0.079}, "S": {"c": 0.092, "perpendicular to c": 0.089}}}, "structure": {"cell": {"a": 3.903, "c": 18.51}, "sites": [["Li", "3a", 0, 0, 0], ["Dy", "3b", 0, 0, 0.5], ["S", "6c", 0, 0, 0.2498]], "relaxed_in": "r²SCAN", "starting_structure": "a calculated one from the Materials Project"}, "ground_state": {"method": "r²SCAN", "program": "our DFT code", "energy_above_hull_meV_per_atom": 0, "magnetic_order_without_4f_moments": "none"}, "notes_on_the_results": {"notes": ["The zone's boundary is listed only where a wave doubles the cell. The softest mode there has 78% of its kinetic energy on Dy and 22% on S, and moves the atoms mostly perpendicular to c. Dy moves furthest.", "The spectrum has no gap wider than 6 cm⁻¹.", "The remaining notes are on the crystal's structure and ground state.", "Only estimates put some other structures of this formula higher, so one may still be lower. They rest partly on a stored DFT result in VASP's r²SCAN, shifted by a fit to the scale of our DFT code's r²SCAN, and partly on a structure that a learned potential relaxed, and DFT didn't."]}, "run_times": {"this_property": ["Our DFT code, r²SCAN single point, 19 runs: from 7 s (4 atoms, 256 k-points) to 20 s (8 atoms, 128 k-points) on 4 vCPUs (AMD EPYC), summing to 4.9 min.", "Our DFT code, r²SCAN single point, 15 runs (16 atoms, 64 k-points): 8 to 15 s each on 16 vCPUs (AMD EPYC), summing to 2.8 min.", "Our DFT code, r²SCAN DFPT permittivity and Born charges with their ground state (4 atoms, 108 k-points, 864-point k-mesh for the field's response in a reduced basis, 1,176-point k-mesh for the sum of the electric susceptibility): 90 s on 4 vCPUs (AMD EPYC).", "phonopy, phonon spectrum and thermal properties from given force constants (4 atoms): 2 s on 4 vCPUs (Intel Xeon).", "phonopy, phonon density of states from given force constants (4 atoms): 1 s on 4 vCPUs (Intel Xeon).", "phonopy, phonon dispersion from given force constants (4 atoms): 2 s on 4 vCPUs (Intel Xeon).", "Together these used 71 vCPU-minutes."]}}